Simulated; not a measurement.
{"formula": "ZnTiAs2O6", "space_group": "Cm", "property": "orbital make-up of the electronic states", "method": {"name": "r²SCAN, with Löwdin's projections of the states", "program": "our DFT code", "known_error": "In our tests on 61 crystals, our DFT code and VASP agreed within 0.05 eV on a centre and 1 point on a share nine times in ten, but another choice of orbitals often changes a share by 10 to 60% of itself, and typically moves a centre by 0.1 eV, or by 0.3 for an early metal's d and 0.7 for a metal's p."}, "notes": ["Our DFT code projects the states on free atoms' orbitals, made orthogonal by Löwdin's method, and our own script averages over energy, so counts and shares are approximate.", "A shell's centre is the mean energy of the middle 80% of its filled states, over all its element's atoms, and its marks are the means around their 10% and 90% points. Its count includes its share of the bonds, so a formally empty shell has one too.", "What a shell has below the lowest energy that is counted, as in the 2s bands of N, O and F, is left out, so its count can be short.", "In our tests against measurement (in arXiv:1505.05245 and arXiv:2007.11150), r²SCAN put the d states of Zn and Cd 1.6 to 3.2 eV too high.", "Energies are from the valence-band top, and states are counted down to −12 eV, or −17 for Zn 3d and As 4s. A shell may have gaps between its marks, so its centre is a mean and needn't be a level. Weight in a distant band can pull a mark far out, and the centre too.", "The shares of the highest filled and the lowest empty state are means over any states that are degenerate with them. Those within 0.3 eV can differ, since a flatter band nearby can outweigh that state.", "The rest of the states lies in shells that aren't named, such as most elements' outer s, or in no orbital, as between the atoms. Most metals' empty p shells aren't projected on, so their neighbours' counts and shares take in part of that weight.", "The remaining notes are on the crystal's structure and ground state.", "In a wide-gap oxide of Ti, V, Nb, Ta, Mo or W, the gap in r²SCAN is typically 0 to 15% below the measured edge of absorption, by our tests."], "values": {"filled_shells": {"Zn 3d": {"electrons_per_atom": 9.9, "centre_eV": -4.25, "lower_mark_eV": -5.3, "upper_mark_eV": -2.1}, "Ti 3d": {"electrons_per_atom": 1.9, "centre_eV": -3.29, "lower_mark_eV": -5.8, "upper_mark_eV": -1.2}, "As 4s": {"electrons_per_atom": 1.4, "centre_eV": -6.4, "lower_mark_eV": -9.1, "upper_mark_eV": -0.2}, "As 4p": {"electrons_per_atom": 1.6, "centre_eV": -3.4, "lower_mark_eV": -5.4, "upper_mark_eV": -0.2}, "O 2p": {"electrons_per_atom": 5.0, "centre_eV": -2.78, "lower_mark_eV": -6.0, "upper_mark_eV": -0.3}}, "shares_within_0.3_eV_of_the_valence_band_top_percent": {"O 2p": 73, "As 4p": 10, "As 4s": 9, "Zn 3d": 4, "Ti 3d": 1, "the rest": 2}, "shares_within_0.3_eV_of_the_conduction_band_bottom_percent": {"Ti 3d": 79, "O 2p": 10, "As 4p": 6, "the rest": 5}, "shares_of_the_highest_filled_state_percent": {"O 2p": 59, "As 4p": 18, "As 4s": 17, "Ti 3d": 2, "Zn 3d": 2, "the rest": 2}, "shares_of_the_lowest_empty_state_percent": {"Ti 3d": 80, "O 2p": 8, "As 4p": 4, "the rest": 8}}, "structure": {"cell": {"a": 9.525, "b": 5.705, "c": 6.402, "beta": 128.25}, "sites": [["Zn", "2a", 0, 0, 0], ["Ti", "2a", 0.4969, 0, 0.5647], ["As", "2a", 0.1756, 0, 0.5988], ["As", "2a", 0.6842, 0, 0.0921], ["O", "2a", 0.2411, 0, 0.385], ["O", "2a", 0.7604, 0, 0.8926], ["O", "4b", 0.0221, 0.2413, 0.4169], ["O", "4b", 0.0245, 0.2829, 0.8618]], "relaxed_in": "r²SCAN", "starting_structure": "a calculated one from the Alexandria database"}, "ground_state": {"method": "r²SCAN", "program": "our DFT code", "energy_above_hull_meV_per_atom": 76, "magnetic_order": "none"}, "notes_on_the_results": {"notes": ["The remaining notes are on the crystal's structure and ground state.", "The crystal's relaxation began in space group P1 with 10 atoms in the primitive cell, and ended within 0.03 Å of the higher symmetry of space group Cm."]}, "run_times": {"this_property": ["Our DFT code, r²SCAN single point with density of states (10 atoms, 180 k-points, 1,716-point k-mesh for the density of states): 59 s on 16 vCPUs (AMD EPYC)."]}}